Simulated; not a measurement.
{"film": "amorphous InGaZnO₄ (cooled at 3 K/ps)", "defect": "one H in an oxygen vacancy", "method": "Plane-wave PAW DFT in VASP 6.6.1, with the potentials In_d, Ga_d_GW, Zn, O and H, at 450 eV, in a periodic amorphous cell of about 72 metal atoms, made self-consistent at the one k-point (¼, ¼, ¼). Each run begins with a rough one in PBEsol, which in a charged cell gives a BRMIX warning, as it starts from neutral atoms. Every run is a single point at a structure that r²SCAN relaxed in our DFT code, in a cell that a learned potential had quenched. A defect's structure is a minimum from a search about one site. It needn't be the lowest there, nor its charge the stable one. The cell has one defect for about 100 O, and a uniform background cancels any charge. Its O are matched to the perfect film's by the least movement, which also names any vacant site, and a distance from the defect is from the nearest of that site and its H. r²SCAN and LAK are meta-GGAs, and HSE06 is a screened hybrid. A quadrupole coupling, as NMR sees it, is C_Q = eQV_zz/h, where V_zz is the largest principal value in size of the electric field gradient at the nucleus, with the atoms at rest and no spin. η is that tensor's asymmetry, from 0 to 1, and near 1 the sign of C_Q means little. Q is 2.85783 for ²H, −25.58 for ¹⁷O, 772 for ¹¹⁵In, 107 for ⁷¹Ga and 122 for ⁶⁷Zn, in mb (Pyykkö, Mol. Phys. 116, 1328, 2018), the last good to 8%. The cores are frozen, so their polarisation is left out. The atoms described are any H, any hydroxyl's O, the nearest metal to any H on metal and, where electrons are trapped, the nearby metal or pair of metals whose spheres gain most s electrons in r²SCAN. Beside an H, those must also match the metals that hold the electrons in our DFT code. If that leaves no O or no metal, the most changed one is added, which is that within 4 Å whose 1s level the defect moves most, up or down. In, Ga and Zn count as bonded to O within 2.65, 2.35 and 2.5 Å, and to H within 2.45, 2.2 and 2.25, and H to O within 1.3.", "film's_making": "The film is modelled by 8 cubic, periodic and stoichiometric cells of 168 atoms, with no surface and no hydrogen of their own. A learned potential cooled each from a melt, at 3 K/ps from 1,900 to 700 K, at no pressure. r²SCAN relaxed the cells to zero pressure, though a cube keeps a shear stress of about 1 GPa, and aged them: it put a vacancy (neutral, and +2) or a proton at each O, or a hydride beside each metal atom, relaxed, undid that and relaxed again, and kept any form that was over 0.04 eV lower with no O–O or metal–metal bond. A wider search can still find lower ones. A sputtered or ALD film isn't made so, and its structure may differ.", "known_errors": "Against PySCF's r²SCAN with all electrons in 11 small molecules, the gradients at In, Ga and Zn were on average 10 to 12% too small with the usual potentials, and 2 to 4% with semicore ones, which free the next s and p shells. With either they were about 4% too small at O, and 3% too large at H. In four cells of amorphous InGaZnO₄, semicore potentials raised In's by 10%, Ga's by 9% and Zn's by 4%. No value here is corrected for that. In five defects' cells with the usual potentials, a cutoff of 600 eV or four k-points moved an element's in r²SCAN by under 1% on average. No larger cell was tried, and no second code has repeated a film.", "lab_check": "Against seven measured couplings of Zn, Ga and O in crystalline oxides and hydroxides, r²SCAN's median miss was 20%, which misses our bar of 15%, LAK's 20% and HSE06's 18%. r²SCAN's were 20 to 26% too small at three Ga, 43% at the one Zn, and up to 17% too large at three O. With semicore potentials, which we tried afterwards, its median miss was 18%. We found none at In or H, or in a film.", "series": "Quadrupole couplings: single H atoms in oxygen vacancies in amorphous InGaZnO₄ (cooled at 3 K/ps)", "cell": {"name": "cell 3, site 111", "atoms_with_no_defect": "In24 Ga24 Zn24 O96", "side_Å": 12.85, "film's_density_g/cm³": 5.88}, "charge": "+1", "hydrogen_is": "H on metal", "metals_about_the_vacant_site_in_the_perfect_film": "InGaZn2", "atoms_within_4_Å_of_the_defect_or_described_below,_by_their_numbers_in_this_cell,_xyz_in_Å": "the vacant site: -0.26 -0.31 0.23; H 167: 0.00 0.00 0.00; Ga 26: -0.22 1.27 -1.11; Zn 63: 1.06 -0.73 1.28; Zn 55: -0.55 -1.46 -1.07; O 104: 1.31 -2.20 -0.07; O 152: -0.49 -0.66 2.68; O 135: -1.68 0.12 -1.87; O 80: 0.99 2.47 -0.30; O 76: -1.84 -2.56 -0.22; O 75: 0.78 0.74 -2.68; O 106: 1.66 1.07 2.15; In 10: -1.53 -2.47 1.84; Ga 33: 2.38 1.74 0.58; O 109: -3.07 0.56 0.97; O 162: -1.57 2.52 -0.76; O 97: 3.14 0.29 -0.26; Zn 53: -0.15 1.30 2.97; Ga 35: -3.23 0.57 -0.92; O 134: -0.15 -2.32 -2.76; O 83: 2.07 -1.72 2.72; O 131: -1.31 2.75 2.22; Zn 62: 1.50 -0.99 -3.40; In 4: 3.42 -1.72 -0.62; In 12: -0.45 3.85 0.42; Zn 48: 1.79 -3.40 1.65", "about_this_form": ["The film doesn't go back once this defect is undone, so its changes include a lasting rearrangement."], "nuclei": [{"nucleus": "²H of atom 167", "is": "an H on metal", "neighbours_(and_how_many_O_each_metal_has)": "Ga at 1.71 Å (4 O), Zn at 1.82 Å (4 O), Zn at 1.89 Å (4 O); nearest O at 2.52 and 2.56 Å", "C_Q_MHz": {"r²SCAN": 0.055, "LAK": 0.057, "HSE06": 0.058}, "η": {"r²SCAN": 0.65, "LAK": 0.65, "HSE06": 0.66}}, {"nucleus": "¹⁷O of atom 152", "is": "the most changed O within 4 Å", "neighbours_(and_how_many_O_each_metal_has)": "Ga at 1.97 Å (5 O), Zn at 2.01 Å (4 O), Zn at 2.09 Å (4 O), In at 2.25 Å (5 O)", "from_the_defect_Å": 2.48, "in_the_perfect_film": "Zn at 1.88 Å (4 O), Ga at 1.91 Å (5 O), In at 2.09 Å (6 O)", "moved_from_there_Å": 0.67, "in_the_perfect_film_in_r²SCAN": {"C_Q_MHz": 4.28, "η": 0.52}, "C_Q_MHz": {"r²SCAN": -3.38, "LAK": -3.23, "HSE06": -3.45}, "η": {"r²SCAN": 0.86, "LAK": 0.82, "HSE06": 0.88}}, {"nucleus": "⁷¹Ga of atom 26", "is": "the nearest metal to an H on metal", "neighbours": "O at 1.87, 1.89, 1.93 and 2.01 Å; H at 1.71 Å; nearest metal Zn at 2.75 Å", "from_the_defect_Å": 1.71, "in_the_perfect_film": "O at 1.89, 1.90, 1.91, 1.95 and 2.04 Å; nearest metal Zn at 2.73 Å", "moved_from_there_Å": 0.19, "in_the_perfect_film_in_r²SCAN": {"C_Q_MHz": -8.6, "η": 0.9}, "C_Q_MHz": {"r²SCAN": 17.1, "LAK": 17.0, "HSE06": 18.0}, "η": {"r²SCAN": 0.3, "LAK": 0.29, "HSE06": 0.29}}], "other_atoms_within_4_Å": {"columns": "the atom (and its neighbours), its distance from the defect in Å, C_Q in MHz in the perfect film in r²SCAN, the same here in r²SCAN, LAK and HSE06, and η here in r²SCAN", "rows": ["Zn 63 (4 O and 1 H, was 4 O) 1.74 -26.3 19.9 20.4 20.3 0.35", "Zn 55 (4 O and 1 H, was 4 O) 1.77 25.1 -10.7 10.8 10.9 1.00", "O 104 (In2Zn3, was In2Zn2) 2.48 3.04 1.85 1.70 1.93 0.87", "O 135 (InGa2Zn) 2.52 -2.88 -2.77 -2.66 -2.90 0.76", "O 80 (InGa2) 2.68 3.67 3.94 3.65 4.14 0.20", "O 76 (InGaZn) 2.79 -4.99 5.38 -5.12 5.64 0.99", "O 75 (InGa2Zn) 2.88 -2.53 -2.32 -2.22 -2.38 0.55", "O 106 (InGaZn2, was InGaZn) 2.92 -2.85 -2.26 -2.12 -2.35 0.47", "In 10 (5 O, was 6 O) 2.98 276 -307 -303 -324 0.70", "Ga 33 (4 O) 3.00 -12.8 15.7 15.6 16.3 0.81", "O 109 (InGa2, was In2Ga2) 3.03 -4.02 -5.37 -5.16 -5.48 0.68", "O 162 (In2Ga, was In2Ga2) 3.07 -3.01 -4.11 -3.95 -4.27 0.63", "O 97 (In2Ga, was In2GaZn) 3.16 5.19 4.65 4.22 4.93 0.41", "Zn 53 (4 O) 3.17 27.1 19.7 20.1 20.1 0.81", "Ga 35 (4 O, was 5 O) 3.31 -14.8 14.0 14.1 14.5 0.79", "O 134 (InGaZn2) 3.61 -3.47 -4.12 -3.96 -4.28 0.49", "O 83 (InGaZn2, was InGaZn) 3.69 3.36 1.94 1.75 2.01 0.38", "O 131 (In2GaZn) 3.77 -2.22 -1.45 -1.45 -1.50 0.79", "Zn 62 (5 O) 3.84 18.0 12.1 12.5 12.6 0.56", "In 4 (5 O) 3.88 218 92 92 99 0.85", "In 12 (6 O) 3.90 176 -215 -213 -227 0.58", "Zn 48 (5 O, was 4 O) 3.97 25.7 -23.5 -23.9 -24.4 0.46"]}, "run_times": ["r²SCAN ground state, with core levels and field gradients, in VASP, 2 runs (168 atoms): 662 to 847 s each on 16 vCPUs (AMD EPYC, Intel Xeon).", "LAK ground state, with core levels and field gradients, in VASP (168 atoms): 670 s on 16 vCPUs (Intel Xeon).", "HSE06 ground state, with core levels and field gradients, in VASP (168 atoms): 3,734 s on 16 vCPUs (AMD EPYC)."]}